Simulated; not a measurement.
{"formula": "BaCuSb2", "space_group": "Cmcm", "property": "plasma frequency and Fermi velocity", "method": {"name": "r²SCAN+rVV10", "program": "The DFT code and BoltzTraP2 26.3.1", "known_error": "In our tests on 28 metals, its plasma frequencies missed the measured ones by 13% in the median and were mostly too high, most of all in the magnets Fe and FeSn, at 1.7 and 2.6 times the measured."}, "notes": ["BoltzTraP2 interpolated the bands from 190 irreducible k-points. The sums over the Fermi surface are at 300 K, without spin–orbit coupling. The plasma frequency is Drude's, unscreened. All electrons are taken to have one mean free path λ, which isn't calculated. Correlations that make electrons heavier are left out."], "structure": {"cell": {"a": 4.853, "b": 18.17, "c": 4.981}, "sites": [["Ba", "4c", 0, 0.1056, 0.25], ["Cu", "4c", 0, 0.3144, 0.25], ["Sb", "4c", 0, 0.459, 0.25], ["Sb", "4c", 0, 0.7493, 0.25]], "relaxed_in": "r²SCAN+rVV10", "starting_structure": "a calculated one from the Alexandria database"}, "values": {"plasma_frequency_eV": 4.66, "rms_fermi_velocity_1e5_m_per_s": 9.0, "resistivity_times_mean_free_path_1e-16_ohm_m2": 21.8, "lowest_plasma_frequency_eV": 1.18, "highest_plasma_frequency_eV": 6.33, "resistivity_times_mean_free_path_along_best_axis_1e-16_ohm_m2": 12.1, "resistivity_times_mean_free_path_along_worst_axis_1e-16_ohm_m2": 217}, "ground_state": {"method": "r²SCAN+rVV10", "program": "dft", "energy_above_hull_meV_per_atom": 12, "magnetic_order": "none"}, "notes_on_the_results": {"notes": ["The plasma frequency is 6.33 eV along c, 4.86 along a and 1.18 along b, with a root mean square of 4.66. On their own k-mesh, these sums have 0.28 states per eV and atom at the Fermi level.", "The resistivity times λ is 12.1 × 10⁻¹⁶ Ω m² along c, 19.8 along a and 217 along b, with a harmonic mean of 21.8."]}, "run_times": {"this_property": ["r²SCAN+rVV10 single point with band energies, 3 runs (8 atoms, 216 k-points): from 9 s (bands at 68 k-points) to 20 s (bands at 320 k-points) on 16 vCPUs (AMD EPYC), summing to 46 s.", "BoltzTraP2, band interpolation and Boltzmann transport, 2 runs (8 atoms): 4 s (5 bands, 68 irreducible k-points) and 5 s (6 bands, 190 irreducible k-points) on 4 vCPUs (AMD EPYC).", "Together these used 13 vCPU-minutes."]}}